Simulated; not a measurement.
{"formula": "LaNI", "space_group": "C2/m", "property": "effective masses", "method": {"name": "r²SCAN+rVV10 without spin–orbit coupling or phonons, as the bare bands' conductivity masses, averaged over each edge's carriers at 300 K", "program": "The DFT code and BoltzTraP2 26.3.1", "known_error": "In our tests against HSE06 with spin–orbit coupling, r²SCAN's mean masses were 8% off for the electrons of 12 semiconductors and 13% off for the holes of nine, which were mostly too light."}, "notes": ["The layers lie in the ab plane.", "A carrier's mass is the harmonic mean over directions.", "The distance to the next band is the least at one k-point, among the states within 0.1 eV of the edge.", "Values are capped at 50 mₑ. A heavier mass is only rough, and the interpolation's noise can make it far too light.", "Coordinates of k are in the reciprocal axes of the conventional cell."], "caution": "The crystal's structure or ground state is in some doubt; see the notes after the results.", "structure": {"cell": {"a": 7.642, "b": 3.951, "c": 10.572, "beta": 92.89}, "sites": [["La", "4i", 0.1459, 0, 0.1255], ["N", "4i", 0.4172, 0, 0.0256], ["I", "4i", 0.1665, 0, 0.6636]], "relaxed_in": "r²SCAN+rVV10", "starting_structure": "a calculated one from the Alexandria database"}, "values": {"electron_mass_mₑ": 1.7, "electron_masses_by_direction_mₑ": {"along b": 0.73, "at 2° from a": 2.7, "at 2° from the normal to the ab plane": "over 50"}, "electron_mass_within_layers_mₑ": 1.1, "electron_density_of_states_mass_mₑ": 2.9, "effective_density_of_conduction_states_at_300_K_per_cm3": 1.3e+20, "conduction_bottom_at": "zone-boundary point k = (1, 0, −0.5)", "distance_to_the_next_conduction_band_eV": 1.2, "hole_mass_mₑ": 0.88, "hole_masses_by_direction_mₑ": {"along a": 0.34, "along b": 2.2, "normal to the ab plane": 18}, "hole_mass_within_layers_mₑ": 0.6, "hole_density_of_states_mass_mₑ": 5.0, "effective_density_of_valence_states_at_300_K_per_cm3": 2.8e+20, "valence_top_at": "near k = (0.57, 0.37, 0.25)", "distance_to_the_next_valence_band_eV": 1.34}, "ground_state": {"method": "r²SCAN+rVV10", "program": "dft", "energy_above_hull_meV_per_atom": 37, "magnetic_order": "none"}, "notes_on_the_results": {"notes": ["Electrons, whose edge lies at the zone-boundary point k = (1, 0, −0.5): 0.73 mₑ along b, 2.67 at 2° from a and 53 at 2° from the normal to the ab plane, with a harmonic mean of 1.70. Within the layers the mass runs from 0.73 mₑ along b to 2.67 along a, with a harmonic mean of 1.15. Their density-of-states mass, with all bands and valleys, is 2.93 mₑ. At the edge's own wavevector, the next band lies 1.20 eV higher. Among the states within 0.1 eV of the edge, that vertical distance is no smaller.", "The remaining notes are on the crystal's structure and ground state.", "At its size, the gap in r²SCAN+rVV10 is typically 20 to 40% too narrow, by our tests, and can be under half the real one."]}, "run_times": {"this_property": ["r²SCAN+rVV10 single point with band energies, 2 runs (6 atoms, 144 k-points): 11 s (bands at 1 k-point) and 19 s (bands at 102 k-points) on 4 vCPUs (Intel Xeon).", "r²SCAN+rVV10 single point with band energies, 4 runs (6 atoms, 144 k-points): from 5 s (bands at 254 k-points) to 10 s (bands at 320 k-points) on 16 vCPUs, summing to 30 s.", "BoltzTraP2, band interpolation and Boltzmann transport (6 atoms, 2 bands, 598 irreducible k-points): 6 s on 4 vCPUs (AMD EPYC).", "Together these used 10 vCPU-minutes."]}}